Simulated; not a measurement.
{"step": "CCHCHCCO* → CCHCHC* + CO*", "face": "Rh(211)", "about": "Part of a network of reactions for the thermal atomic layer deposition of Rh on itself. The slab was cut from the crystal at rev-vdW-DF2's lattice (a = 3.811 Å), and is 8.4 Å thick, with its lowest 50% of atoms held. It has (111) terraces three atoms wide, between (100) steps. In rev-vdW-DF2's tests of this slab with Cl, CO and an adatom, a finer k-mesh than the energies' moved an energy of adsorption by up to 0.02 eV (1.3%), a wider cell (where the site was the same) by 0.006 eV (0.4%), and more held layers by 0.03 eV (1.7%), where the percentages are of those energies' mean size. The clean slab has no moment in rev-vdW-DF2, but r²SCAN+rVV10 has a magnetic state that is 2 meV an atom lower, which isn't used.", "method": "Plane-wave PAW DFT in our DFT code. rev-vdW-DF2 made the structures and vibrations, from starts that learned potentials proposed, and r²SCAN+rVV10, optB88-vdW and RPBE are single points on those structures. optB88-vdW is close kin to rev-vdW-DF2, so their agreement shows little, and RPBE has no dispersion, so it binds large fragments too weakly. A star marks what is adsorbed. Each fragment is alone in its cell on a clean face, where a film that grows is crowded and rough. Energies are electronic, with no zero-point energy unless they say so. The slab is Rh72, with its lowest 36 atoms held, in a cell of 1.07 nm² by 25 Å, with a dipole correction. Its k-mesh is 2×2 shifted for structures and 3×3 for energies, which are extrapolated from a Gaussian smearing of 0.2 eV. Each energy had a search for lower electronic states. rev-vdW-DF2's also tested for a magnet, and the other methods have spin only where it found one. Wavenumbers are with the slab held still, so by the reduced mass the stretch of a bond to one of its atoms is too low, by up to about half where that atom is much the lighter. Reactants and products are each at their lowest found, and apart, from runs that aren't among those timed here. Atoms count as bonded within 1.22 times the sum of their covalent radii plus 0.1 Å, and hollows of different stacking aren't told apart.", "search": "The learned potential PET-MAD began 18 scans and 40 guesses with the bonds half made, and refined the lowest, which it also tried at 24 other places. Another learned potential climbed from 32 copies of the lowest tops. DFT tried 3 of the lowest paths, and a lower one may exist. Moves between sites and conformers are taken to be faster than the step. One calculator jumped between all these structures, which is the likely cause of any warning on its trajectory's energy.", "known_errors": ["Against 15 barriers of small molecules on Ru, Rh, Ir and NiAl, derived from measurements (three are those of functionals that match molecular beams, one of them RPBE), the mean absolute error was 0.41 eV (46% of the mean size) in rev-vdW-DF2, 0.50 (55%) in r²SCAN+rVV10, 0.35 (39%) in optB88-vdW and 0.16 (18%) in RPBE. On average rev-vdW-DF2 put the 7 from the gas 0.56 eV (77%) too low, the 5 splittings on the surface 0.29 eV (31%) too low and the 3 recombinations 0.28 eV (22%) too high. In rev-vdW-DF2, 29 differences between them of over 0.2 eV (0.87 on average) were 58% off, and 86% had the right sign. So rev-vdW-DF2 missed our pass mark (0.2 eV and 25%, with differences under 50% off and 85% right in sign). RPBE met it. Trends between faces are barely tested. No measured case had a halogen, a precursor or a large ligand, or was on Mo or a silicide.", "A random 162 steps were searched again on PET-MAD alone, about three times as hard and from another seed. In rev-vdW-DF2 its top was over 0.1 eV lower (about 14% of a typical barrier) in 24, and that much higher in 11. Only 10 of the lower ones were converged saddles that lead to the products, and those were at most 0.5 eV lower.", "As a test of the program alone, VASP made r²SCAN+rVV10 single points on the same structures for 1099 steps of smaller fragments without spin. Its barriers differed from our DFT code's by a mean 0.004 eV (0.6% of their mean size), and by at most 0.03."], "outcome": "The top is a saddle that was converged on DFT's forces, with a negative curvature along its mode. DFT relaxations from its two sides gave the structures before and after it. Those could stop at 0.05 eV/Å, so either may be a shelf and no true minimum.", "top_above_the_reactants_eV": {"rev-vdW-DF2": 0.51, "r²SCAN+rVV10": 0.47, "optB88-vdW": 0.62, "RPBE": 0.66, "range": "0.19 eV, 34% of their mean size (0.15 eV without RPBE)"}, "reaction_energy_eV": {"rev-vdW-DF2": -1.0, "r²SCAN+rVV10": -1.13, "optB88-vdW": -0.94, "RPBE": -1.03, "range": "0.19 eV, 19% of their mean size (0.19 eV without RPBE)", "signs": "agree"}, "rates": {"about": "By transition-state theory, at kT/h over the highest in free energy of the top and the two sides, with no tunnelling, diffusion or count of equivalent paths. Where two fragments meet, a constant is per site, and is to be multiplied by both coverages. The adsorbate's atoms vibrate harmonically on a rigid slab, with imaginary modes and those under 50 cm⁻¹ raised to that, which understates the entropy of what is loosely bound.", "°C": [200, 300, 400], "forward": {"rev-vdW-DF2_zero_point_change_to_the_top_eV": -0.07, "rev-vdW-DF2_prefactor_over_the_top_at_300_°C_per_s": "8.8e+12", "log10_rate_constant_per_s": {"rev-vdW-DF2": [8.2, 9.1, 9.7], "r²SCAN+rVV10": [8.6, 9.4, 10.0], "optB88-vdW": [6.9, 8.0, 8.8], "RPBE": [6.5, 7.7, 8.5], "range": [2.1, 1.7, 1.5], "range_without_RPBE": [1.7, 1.4, 1.2]}}, "backward": {"rev-vdW-DF2_zero_point_change_to_the_top_eV": -0.03, "rev-vdW-DF2_prefactor_over_the_top_at_300_°C_per_s": "5.0e+12", "log10_rate_constant_per_s": {"rev-vdW-DF2": [-3.1, -0.3, 1.6], "r²SCAN+rVV10": [-4.1, -1.2, 0.9], "optB88-vdW": [-3.7, -0.9, 1.2], "RPBE": [-5.1, -2.0, 0.2], "range": [2.0, 1.7, 1.4], "range_without_RPBE": [1.0, 0.9, 0.7]}}}, "in_rev-vdW-DF2": {"apart": {"CCHCHCCO*": "C to 3 Rh; C to 1 Rh (×2); C to 2 Rh (×2)", "CCHCHC*": "C to 3 Rh (×2); C to 1 Rh (×2)", "CO*": "C to 2 Rh"}, "along_the_path": {"before": {"eV_against_the_top_on_the_structures_mesh": -0.33, "parting_C6–C7_Å": 1.47, "bonded": "C to 3 Rh; C to 1 Rh (×3); C to 2 Rh"}, "top": {"eV_against_the_top_on_the_structures_mesh": 0.0, "parting_C6–C7_Å": 1.67, "bonded": "C to 3 Rh (×3); C to 1 Rh (×2)"}, "after": {"eV_against_the_top_on_the_structures_mesh": -1.43, "parting_C6–C7_Å": 4.16, "bonded": "C to 3 Rh (×3); C to 1 Rh (×2)"}}, "at_the_top": {"bonds_to_the_slab_Å": {"C1–Rh(s)": [1.98, 2.0, 2.03], "C2–Rh(s)": [2.21], "C4–Rh(s)": [2.19], "C6–Rh(s)": [2.05, 2.08, 2.14], "C7–Rh(s)": [2.08, 2.15, 2.36]}, "own_bonds_Å": {"C1–C2": 1.45, "C2–H3": 1.1, "C2–C4": 1.45, "C4–H5": 1.1, "C4–C6": 1.47, "C6–C7": 1.67, "C7–O8": 1.21}, "bader_charge_e": -0.91, "bader_charges_e": {"C1": -0.32, "C2": -0.08, "H3": 0.07, "C4": -0.07, "H5": 0.08, "C6": -0.31, "C7": 0.75, "O8": -1.05}, "work_function_eV": {"clean": 5.15, "with_it": 5.09}, "d_band_centre_of_the_bonded_atoms_when_clean_eV": -1.83, "largest_move_of_a_slab_atom_Å": 0.19, "wavenumbers_cm-1": "336i 65 166 225 278 323 350 370 393 442 466 509 581 699 772 861 986 1071 1109 1247 1283 1595 3023 3035", "structure_Å": "C1 0.00 0.00 0.09; C2 -0.91 -0.20 1.21; H3 -0.60 -0.72 2.12; C4 -2.05 0.70 1.24; H5 -2.58 0.88 2.18; C6 -2.09 1.74 0.20; C7 -2.58 3.25 0.69; O8 -2.93 3.41 1.84; Rh(s) 0.87 -1.14 -1.28; Rh(s) -1.21 0.63 -1.41; Rh(s) 1.23 1.43 -0.58; Rh(s) -2.60 -1.10 0.12; Rh(s) -3.36 2.28 -1.32; Rh(s) -0.82 3.20 -0.56; Rh(s) -2.98 4.83 -0.61"}}, "run_times": ["a search for a fragment's poses with the learned potential PET-MAD (80 atoms): 698 s on 16 vCPUs (AMD EPYC).", "a search for a step's saddles with the learned potential PET-MAD (80 atoms): 806 s on 16 vCPUs (AMD EPYC).", "rev-vdW-DF2 search for a saddle and its ends in our DFT code, with the learned potential PET-MAD choosing the steps (80 atoms): 1,398 s on 16 vCPUs (Intel Xeon).", "rev-vdW-DF2 relaxation of a slab in our DFT code (72 atoms): 34 s on 16 vCPUs (AMD EPYC).", "rev-vdW-DF2 single point on a slab in our DFT code, with a search for lower electronic states, 3 runs (72 to 80 atoms): 25 to 1,303 s each on 16 vCPUs (AMD EPYC, Intel Xeon).", "r²SCAN+rVV10 single point on a slab in our DFT code, with a search for lower electronic states, 2 runs (72 to 80 atoms): 122 to 442 s each on 16 vCPUs (AMD EPYC, Intel Xeon).", "optB88-vdW single point on a slab in our DFT code, with a search for lower electronic states, 2 runs (72 to 80 atoms): 38 to 59 s each on 16 vCPUs (AMD EPYC).", "RPBE single point on a slab in our DFT code, with a search for lower electronic states, 2 runs (72 to 80 atoms): 29 to 80 s each on 16 vCPUs (AMD EPYC, Intel Xeon).", "searches for saddles and their ends with a learned potential, and not DFT (80 atoms): 21 s on one shared H100.", "rev-vdW-DF2 force constants of an adsorbate by finite differences in our DFT code, 2 runs (80 atoms): 392 to 445 s each on 16 vCPUs (AMD EPYC)."]}